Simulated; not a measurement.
{"formula": "SrPtAs", "space_group": "P-6m2", "property": "Bader charges", "method": {"name": "r²SCAN, with Bader's analysis of the density", "program": "our DFT code", "known_error": "In our tests on over 100 crystals, our DFT code's and VASP's mean charges of an element differed by 0.01 e in the median, and by about 0.3 e at most, in perchlorates, where our DFT code's match a calculation with all the electrons."}, "notes": ["A Bader charge is not an oxidation state: in a salt it's usually smaller, and in an alloy it also counts how the atoms share the space.", "Our own script averages the atoms' charges, and gives any maximum of the density on a bond between two like atoms of a non-metal or metalloid to those atoms.", "Electrons between the atoms, as in an electride, count as an atom's unless the density has a maximum there.", "The values leave out spin–orbit coupling."], "structure": {"cell": {"a": 4.269, "c": 4.493}, "sites": [["Sr", "1a", 0, 0, 0], ["Pt", "1d", "1/3", "2/3", 0.5], ["As", "1f", "2/3", "1/3", 0.5]], "relaxed_in": "r²SCAN", "starting_structure": "a calculated one from the Alexandria database"}, "values": {"mean_charges_e": {"Sr": 1.46, "Pt": -0.95, "As": -0.51}, "mean_basin_volumes_Å3": {"Sr": 18.6, "Pt": 27.8, "As": 24.5}}, "ground_state": {"method": "r²SCAN", "program": "our DFT code", "energy_above_hull_meV_per_atom": 7, "magnetic_order": "none"}, "notes_on_the_results": {"notes": ["The remaining notes are on the crystal's structure and ground state.", "The crystal lies 7 meV per atom above another structure of this formula, one from Alexandria in space group I4_1md."]}, "run_times": {"this_property": ["Our DFT code, r²SCAN single point with Bader charges (3 atoms, 3,840 k-points): 28 s on 4 vCPUs (Intel Xeon)."]}}